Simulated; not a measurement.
{"series": "Loss of a proton from Ce(IV) with 1 × 1-hydroxyethane-1,1-diphosphonate, at a net charge of q", "what_changes": "the net charge q, by protons", "about": "These values are gathered from the members' own records, and the series may have further members that aren't given here. A pair of members is compared in the methods that have both. The methods disagree on it if two put it in opposite orders, each by more than any stated margin, and it's otherwise too close to tell if one is within that margin. Signs are counted likewise. A percentage is null where the mean size is within the margin. Agreement between methods doesn't show that they're right.", "quantities": [{"quantity": "pKa, with 12 outer waters", "methods_and_checks": ["Single points in def2-TZVPD and SMD water, with any CCSD(T) in a local approximation (DLPNO) and near its basis limit, on B3LYP-D4's structures and vibrations of the lowest forms that a learned potential proposed, at 25 °C. Any CCSD(T) has ωB97M-V's outer waters. All methods share their arrangements, which scatter by about 6 kJ/mol a solute, so small differences between members may be chance. Against 183 pKa values of complexes and oxoacids that were measured, or follow from measured constants, ωB97M-V's values with 12 outer waters were 1.6 powers of ten off on average (26% of their mean size), with a mean error of −0.3. The other methods' average misses were: PBE0-D3(BJ) 2.2, r²SCAN-D4 2.6, CCSD(T) 2.1 (on 81). Between like-charged cases that differ only in the ion or the ligand, the 1548 changes were off by 55% of their measured mean size, and 90% of the 1221 of a power of ten or more had the right sign. Within one oxidation state, the 563 changes were off by 80% of their measured mean size, and 85% of the 362 of a power of ten or more had the right sign. The check of ωB97M-V, whose marks were 2 powers of ten, 50% and 85%, was missed. "], "members": [{"member": "q = +3", "note": "[Ce(C₂H₇O₇P₂)(H₂O)₇]³⁺ ⇌ [Ce(C₂H₆O₇P₂)(H₂O)₇]²⁺ + H⁺.", "ωB97M-V": -4.6, "PBE0-D3(BJ)": -4.6, "r²SCAN-D4": -5.8}, {"member": "q = +2", "note": "[Ce(C₂H₆O₇P₂)(H₂O)₇]²⁺ ⇌ [Ce(C₂H₆O₇P₂)(OH)(H₂O)₅]⁺ + H₂O + H⁺.", "ωB97M-V": 3.4, "PBE0-D3(BJ)": -0.2, "r²SCAN-D4": 2.6}, {"member": "q = +1", "note": "[Ce(C₂H₆O₇P₂)(OH)(H₂O)₅]⁺ ⇌ [Ce(C₂H₅O₇P₂)(OH)(H₂O)₄] + H₂O + H⁺.", "ωB97M-V": -1.3, "PBE0-D3(BJ)": -3.5, "r²SCAN-D4": -4.7}], "agreement": {"margin": 0.5, "all methods": {"on_each_member's_sign": {"agree": 2, "disagree": 0, "too_close_to_tell": 1}, "on_each_pair's_order": {"agree": 3, "disagree": 0}}, "PBE0-D3(BJ) against ωB97M-V": {"on_each_member's_sign": {"agree": 2, "disagree": 0, "too_close_to_tell": 1}, "on_each_pair's_order": {"agree": 3, "disagree": 0}, "mean_difference": -1.93, "mean_absolute_difference_as_percent_of_the_mean_size": 62.4, "mean_absolute_difference_in_changes_between_members_as_percent_of_their_mean_size": 45.0}, "r²SCAN-D4 against ωB97M-V": {"on_each_member's_sign": {"agree": 3, "disagree": 0}, "on_each_pair's_order": {"agree": 3, "disagree": 0}, "mean_difference": -1.8, "mean_absolute_difference_as_percent_of_the_mean_size": 58.1, "mean_absolute_difference_in_changes_between_members_as_percent_of_their_mean_size": 32.5}}}, {"quantity": "pKa, with no outer waters", "methods_and_checks": ["Single points in def2-TZVPD and SMD water, with any CCSD(T) in a local approximation (DLPNO) and near its basis limit, on B3LYP-D4's structures and vibrations of the lowest forms that a learned potential proposed, at 25 °C. Each species' form was chosen by ωB97M-V, allowing for outer waters, and so needn't be its lowest without them, or in another method. Against 184 pKa values of complexes and oxoacids that were measured, or follow from measured constants, ωB97M-V's values with no outer waters were 3.7 powers of ten off on average (61% of their mean size), with a mean error of −1.6. The other methods' average misses were: PBE0-D3(BJ) 3.7, r²SCAN-D4 3.6, LC-ωPBE-D3(BJ) 3.8, CCSD(T) 4.3 (on 98). Between like-charged cases that differ only in the ion or the ligand, the 1583 changes were off by 91% of their measured mean size, and 87% of the 1256 of a power of ten or more had the right sign. Within one oxidation state, the 564 changes were off by 118% of their measured mean size, and 85% of the 363 of a power of ten or more had the right sign. The check of ωB97M-V, whose marks were 2 powers of ten, 50% and 85%, was missed. "], "members": [{"member": "q = +3", "note": "[Ce(C₂H₇O₇P₂)(H₂O)₇]³⁺ ⇌ [Ce(C₂H₆O₇P₂)(H₂O)₇]²⁺ + H⁺.", "ωB97M-V": -8.9, "PBE0-D3(BJ)": -6.4, "r²SCAN-D4": -7.9, "LC-ωPBE-D3(BJ)": -6.6}, {"member": "q = +2", "note": "[Ce(C₂H₆O₇P₂)(H₂O)₇]²⁺ ⇌ [Ce(C₂H₆O₇P₂)(OH)(H₂O)₅]⁺ + H₂O + H⁺.", "ωB97M-V": -4.5, "PBE0-D3(BJ)": -3.1, "r²SCAN-D4": -2.6, "LC-ωPBE-D3(BJ)": -4.0}, {"member": "q = +1", "note": "[Ce(C₂H₆O₇P₂)(OH)(H₂O)₅]⁺ ⇌ [Ce(C₂H₅O₇P₂)(OH)(H₂O)₄] + H₂O + H⁺.", "ωB97M-V": 0.7, "PBE0-D3(BJ)": 3.3, "r²SCAN-D4": 1.6, "LC-ωPBE-D3(BJ)": 3.0}], "agreement": {"margin": 0.5, "all methods": {"on_each_member's_sign": {"agree": 3, "disagree": 0}, "on_each_pair's_order": {"agree": 3, "disagree": 0}}, "PBE0-D3(BJ) against ωB97M-V": {"on_each_member's_sign": {"agree": 3, "disagree": 0}, "on_each_pair's_order": {"agree": 3, "disagree": 0}, "mean_difference": 2.17, "mean_absolute_difference_as_percent_of_the_mean_size": 46.1, "mean_absolute_difference_in_changes_between_members_as_percent_of_their_mean_size": 12.5}, "r²SCAN-D4 against ωB97M-V": {"on_each_member's_sign": {"agree": 3, "disagree": 0}, "on_each_pair's_order": {"agree": 3, "disagree": 0}, "mean_difference": 1.27, "mean_absolute_difference_as_percent_of_the_mean_size": 27.0, "mean_absolute_difference_in_changes_between_members_as_percent_of_their_mean_size": 10.4}, "LC-ωPBE-D3(BJ) against ωB97M-V": {"on_each_member's_sign": {"agree": 3, "disagree": 0}, "on_each_pair's_order": {"agree": 3, "disagree": 0}, "mean_difference": 1.7, "mean_absolute_difference_as_percent_of_the_mean_size": 36.2, "mean_absolute_difference_in_changes_between_members_as_percent_of_their_mean_size": 18.8}}}]}